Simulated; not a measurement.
{"formula": "Zn3BeSe4", "space_group": "P-43m", "property": "point defect", "of": {"defect": "interstitial H"}, "method": {"name": "r²SCAN supercell at one k-point, searched from several starting structures in PBEsol, corrected for its size, and set against HSE06's band edges", "program": "VASP 6.6.1, with our DFT code for the band edges and the permittivity, and pydefect 0.10.1 for the correction", "known_error": "Hydrogen's levels were 0.07 eV from measured ones on average in eight semiconductors; formation energies were 0.5 eV off for Schottky and Frenkel pairs, nearly all in halides, and a like calculation of neutral oxygen vacancies was 0.8 eV off."}, "notes": ["Charges from +1 to −1 were calculated, in a supercell of 48 atoms whose images lie 9.6 Å apart. There, at one mean-value k-point, away from Γ, VASP relaxed ten defect structures with PBEsol, and then, with r²SCAN, the best at each charge that the defect held. A relaxation stops, often at its first step in the second functional, once it is predicted to gain under 4 meV more in the first or 8 meV in the second, and that gain is counted. One that runs out of steps may have up to 50 meV left. The size correction (after Kumagai and Oba) uses a static permittivity of 9.0.", "H₂ is taken as no richer than at 1000 K and 1 bar, and all else is at 0 K.", "Only its likeliest places were calculated, so a lower one may have been missed. Only the nearest neighbours are listed, so longer bonds may be left out. HSE06 often makes so wide a gap too narrow, by a few tenths of an eV or, in the widest, by over 2 eV, so levels may lie further from one edge or both than is given, and one just inside the true gap may be missed. The edges' error also passes into the formation energies of charged states, and of those with a shallow or localised carrier.", "The remaining notes are on the crystal's structure and ground state.", "The gap in r²SCAN is typically 20 to 30% too narrow, by our tests."], "caution": "Some of these results are doubtful; see the notes after them.", "values": {"host_band_gap_eV": 2.99, "stable_charges": [1, -1], "transition_levels": [{"charges": "+1/-1", "above_valence_band_eV": 1.51, "below_conduction_band_eV": 1.48}], "formation_energy_with_fermi_level_at_valence_band_top_eV": {"+1": 0.86, "-1": 3.88}, "formation_energy_with_fermi_level_in_mid_gap_eV": 2.35, "growth_for_these_energies": {"favours_the_defect": "most", "chemical_potentials_from_elements_at_0_K_eV": {"H": -0.71}, "in_equilibrium_with": ["H₂ gas at 1000 K and 1 bar"]}}, "structure": {"cell": {"a": 5.54}, "sites": [["Zn", "3c", 0, 0.5, 0.5], ["Be", "1a", 0, 0, 0], ["Se", "4e", 0.2367, 0.2367, 0.2367]], "relaxed_in": "r²SCAN", "starting_structure": "a calculated one, made by putting other elements into a structure from the Materials Project or the Crystallography Open Database and relaxing it with the learned potential PET-OMat"}, "ground_state": {"method": "r²SCAN", "program": "our DFT code", "energy_above_hull_meV_per_atom": 17, "magnetic_order": "none"}, "notes_on_the_results": {"notes": ["Aligned by the mean electrostatic potential, HSE06's valence-band top lies 0.33 eV below r²SCAN's, and its conduction-band bottom 0.18 eV above r²SCAN's, whose gap is 2.48 eV with the supercell's settings. Unless it is said below, a deep level stays put while those edges move, so its depth changes by that edge's shift.", "The level (+1/−1) takes more than one electron at once (negative U), and there the charge 0 lies 0.51 eV higher with its hole self-trapped (and its self-interaction taken out).", "At a charge of +1, it has 1 Se at 1.51 Å. At a charge of −1, it has 1 Be at 1.38 Å, and one Be atom has moved 1.1 Å towards it.", "These further numbers aren't settled. The distortion that traps the hole costs 1.14 eV, so that its light would peak at 0.85 eV.", "With the Fermi level at the valence-band top, the formation energy is 2.88 eV at a charge of 0. By these runs that charge is never stable."]}, "run_times": {"this_property": ["Our DFT code, r²SCAN single point (8 atoms, 54 k-points): 6 s on 4 vCPUs (AMD EPYC).", "Our DFT code, HSE06 single point (8 atoms, 54 k-points): 13 s on 16 vCPUs (AMD EPYC).", "Our DFT code, r²SCAN single point with band energies (8 atoms, 108 k-points, bands at 4 k-points): 8 s on 4 vCPUs (AMD EPYC).", "Our DFT code, r²SCAN DFPT Γ-point phonons, permittivity and Born charges with their ground state (8 atoms, 5×5×5 k-mesh, further k-points of its own for the field's response): 22 s on 16 vCPUs (AMD EPYC).", "pydefect, finite-size charge corrections, 15 runs: 4 to 5 s each on 4 vCPUs (AMD EPYC), summing to 62 s.", "Its runs, timed or not, include those on the perfect crystal, and any on an element, but not those behind its hull of competing phases."]}}